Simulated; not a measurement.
{"film": "Ru", "face": "Ru(10-15)", "precursor": "Ru(EtCp)2", "co_reactants": ["CH3OH"], "abbreviations": {"EtCpH": "1-ethylcyclopentadiene, C7H10", "EtCp": "ethylcyclopentadienyl, C7H9"}, "about": "A calculated cycle of thermal atomic layer deposition (ALD), in growth on one face of the film itself, so it says nothing of nucleation on another material. Its values are calculated, and use a measurement only where they say so. The precursor and the process may never have been tried, and volatility wasn't calculated. * marks an adsorbed species, (g) a gas and (s) a solid. Formulas show which atoms are joined, and no multiple bonds.", "caveat": "In rev-vdW-DF2's tests of this slab with Cl, CO and an adatom, a finer k-mesh than the energies' moved an energy of adsorption by up to 0.01 eV (0.6%), a wider cell (where the site was the same) by 0.01 eV (0.6%), and more held layers by 0.13 eV (7.0%), where the percentages are of those energies' mean size.", "series": ["Thermal ALD on Ru(10-15) with CH3OH, in which the metal's precursor changes", "Thermal ALD on Ru(10-15) from Ru(EtCp)2, in which the co-reactant changes", "Thermal ALD from Ru(EtCp)2 and CH3OH, in which the film or its face changes"], "conditions": "Ru(EtCp)2 at 10 Pa for 2 s, then CH3OH at 100 Pa for 10 s, each followed by 5 s in vacuum.", "method": {"slab": "The slab was cut from the crystal at rev-vdW-DF2's lattice (a = 2.711, c = 4.276 Å), and is 7.2 Å thick, with its lowest 50% of atoms held. It has narrow (0001) terraces, between steps of both close-packed sorts.", "dft": "Plane-wave PAW DFT in our DFT code. Each adsorbed fragment and each step was calculated alone on a slab about 11 to 14 Å wide. Learned potentials proposed poses and paths, and rev-vdW-DF2 gave the structures and the adsorbates' harmonic vibrations. r²SCAN+rVV10, optB88-vdW and RPBE are single points on those. optB88-vdW is close kin to rev-vdW-DF2, so their agreement shows little. RPBE has no dispersion, and can leave a molecule unbound on those structures, which acts as a false barrier to its landing, so its kinetics means little for bulky precursors.", "network": "The steps were listed by rule: the loss of each ligand, the scissions of small fragments, chosen transfers of H and of ligands, and the ways to volatile products. A step outside that list may be faster. A metal complex or silane that any of our cycles doses is taken only in the pose in which it lands, even where a step makes it on the face. Some have a form that is lower by 0.2 to about 2 eV, so such a step can be far too slow. A larger ligand breaks down only by the one or two routes that a rough search with the learned potential PET-MAD found easiest, and takes H in one order. That choice matters: for one Ru precursor, adding other cycles' carbon fragments cut the growth 7 to 600 times, and the precursor's own deposition thousands of times.", "rates": "Harmonic transition-state theory, on the adsorbates' own modes less a saddle's lowest, with those under 50 cm⁻¹ raised to that, and ideal gases with their full entropy. There's no tunnelling, and equivalent paths count once. Diffusion and a molecule's landing in its adsorbed state are assumed to have no barrier. An atom joins or leaves a solid, with no barrier, as a bare adatom. On a flat face a lone one usually lies well above the solid, so the last ligand may leave more easily at a real step or island. A metal atom can also do so with one of the face's O, as at a kink, and in a further run with one halogen. Either can give etching, which may or may not be real. Where DFT's layers of a compound film's own elements, or of Al or Zn, gather into islands, atoms also pass straight between those and the solids, which can speed etching as well as growth, though a step's values are a lone adatom's. Other atoms first have to leave theirs.", "simulation": "Our own mean-field rate equations, with 15 sites a nm² and nothing fitted to measurements, ran from the clean face for up to 100 cycles. Residues can go on building up for thousands, so even a growth that isn't marked as still changing may later fall, or stop. By-products never return, one with a metal, Si or B but no C or H leaves no faster than its vapour pressure in that functional allows (where it isn't also a reactant, and the calculated solids and 100 Pa of O2 can make it up; RPBE's is often many powers of ten above the others', and can give false etching), and the face keeps its structure. In a cycle, residues stay on top and block the face, and a solid that their chemical potentials favour is only noted. The precursor was also run by itself, on the steps that all its cycles on this face share, and once more with its metal's carbides, nitrides, oxides and phosphides free to grow and one atomic layer of the film within reach. Any carbon of its own can also become graphite, with no barrier, in a third such run, and in no other. In those three its own O, and its N except on a nitride, are crowded as its other fragments are. No other solid has a surface of its own, so the model can miss the growth of an oxide that ends a real window. The cycles ended sooner only where they repeated exactly, or were very slow to integrate. Any others are marked as still changing if their deposit varied by over 5% plus 0.005 atoms a nm² in the last 30, unless they swing. A swing's mean can depend on the time steps. Bare foreign adatoms that are under 1e-20 a site name no solid, unless the face also holds islands of them, or bare carbon chains.", "crowding": "A fragment's binding weakens as in DFT's layers of it, or of one with the same two or more atoms other than H, and steeply beyond the densest, which a small cell can make too sharp for a large ligand. Any other, and NH3, is raised by the layer's spreading pressure times its van der Waals footprint, and if it's volatile by at most its binding. Any attraction in DFT's layers is left out, unless single atoms gather into islands. A gas with a calculated vapour pressure counts as volatile above 1e-4 Pa, a sharp switch that can itself start or stop the growth. Only this cycle's own layers lend their curves, so another cycle on this face may crowd the same fragment differently. A molecule that may lie on top of the layer takes almost no room, so one that evaporates slowly can pile up past a layer. A metal complex's saddle is raised as its reactants are, and any other by the mean of its two sides. There are no hydrogen bonds between unlike species, so NH3 and H2O are hindered too much. In 5678 of our rev-vdW-DF2 calculations of a fragment or a saddle in a layer of another, made after this rule was chosen, the mean rise was 0.52 eV, and 0.80 eV by this rule, whose mean error was 0.50 eV (77% of the rises' mean size). 40% of those layers were of O, CO, Cl or F, and 75% on pure metals. A full layer can jam, since a step's products need their whole size in it, which can give a false lack of growth. Growth can be very sensitive to those sizes: making one residue 7% smaller cut one cycle's a hundredfold, and giving fragments that differ only in H their own sizes, in place of one, moved some onsets by over 200 K, in several functionals alike. The model also assumes that H crowds only H, that bare metal atoms crowd only each other, that a co-reactant's own O, N, halogen, Si, B, Al or Zn species crowd only each other (but for O beside a halide or oxide precursor), and that all the rest crowd each other. In DFT's layers those groups do crowd each other. The assumption stands in for a real layer's defects and for reactions on top of it, so the groups' amounts can add up to more than a real face holds. One further run has a single group. Where a layer was calculated in two cells, and its lone fragment binds more strongly in the wider one than in the narrower, that gain is left out, as is any smaller repulsion."}, "checks_against_measurements": ["This model missed our pass mark against published processes (70% of each outcome right, and temperatures within 50 K, better than guessing their median and 75% in order). So did an earlier version, whose cases guided its changes. It ran at its own doses, on flat faces, and is fitted to no case, but wasn't built blind to any. Growth counted, self-limited or not, at any temperature that the paper tried, unless one foreign solid stayed favoured. The figures are rev-vdW-DF2's. Its new cases are too few for a pass. Of 6 processes that grew the metal, it grew it in 3, but all of those are just old cases with one more dose. In 6 that grew an oxide or a nitride, it grew no metal, but nothing else either. For 7 precursors, its temperatures of decomposition were a mean 219 K from the published ones (42% of the absolute temperature; +162 K with its sign), or 120 K (23%; +40 K) if their carbon can become graphite, against 85 K for guessing their median. Many of the published ones are only upper bounds, and one is disputed. On the old cases, which are no test of the changes, it grew the metal in 19 of the 24 that did (RPBE in 4, and rev-vdW-DF2 in 2 if every adsorbate crowds every other), and wrongly in 3 of the 11 that didn't. It was off by 78 K (16%; +58 K) in 18 lowest reported temperatures of growth, against 47 K for guessing, and by 267 K (50%; +255 K) in 8 of decomposition, or 126 K (24%; +37 K) with graphite, against 86 K. Temperatures outside 50 to 650 °C count as those ends, and without graphite 9 of the 15 precursors didn't decompose below 650 °C. Most of the processes that grew the metal burn the ligands of Ru, Rh or Ir, and none confirms the model's growth from a chloride, or of a silicide or an aluminide.", "Against the tabulated enthalpies of 26 whole reactions of 12 precursors (halides, carbonyls and RuO₄), for each molecule of precursor, the mean absolute error was 1.57 eV (47% of the mean size) in rev-vdW-DF2, 1.59 (47%) in r²SCAN+rVV10, 1.94 (57%) in optB88-vdW and 1.76 (52%) in RPBE. Every one was too far uphill in every method, so the methods' spread doesn't show this error. VASP repeated three of them in all but RPBE, and was a further 0.05 to 0.36 eV uphill (2% to 13% of the error). In rev-vdW-DF2, 93 differences between them of over 0.3 eV (5.1 on average) were 15% off, and 95% had the right sign. So rev-vdW-DF2 missed our pass mark (0.5 eV and 15%). For 3 that burn two precursors' ligands, the mean absolute error was 5.53 eV (8.9% of the mean size) in rev-vdW-DF2, 4.46 (7.1%) in r²SCAN+rVV10, 5.67 (9.1%) in optB88-vdW and 4.88 (7.8%) in RPBE. So rev-vdW-DF2 missed our pass mark (the same).", "Against 15 barriers of small molecules on Ru, Rh, Ir and NiAl, derived from measurements (three are those of functionals that match molecular beams, one of them RPBE), the mean absolute error was 0.41 eV (46% of the mean size) in rev-vdW-DF2, 0.50 (55%) in r²SCAN+rVV10, 0.35 (39%) in optB88-vdW and 0.16 (18%) in RPBE. On average rev-vdW-DF2 put the 7 from the gas 0.56 eV (77%) too low, the 5 splittings on the surface 0.29 eV (31%) too low and the 3 recombinations 0.28 eV (22%) too high. In rev-vdW-DF2, 29 differences between them of over 0.2 eV (0.87 on average) were 58% off, and 86% had the right sign. So rev-vdW-DF2 missed our pass mark (0.2 eV and 25%, with differences under 50% off and 85% right in sign). RPBE met it. Trends between faces are barely tested. No measured case had a halogen, a precursor or a large ligand, or was on Mo or a silicide.", "Against 9 binding energies of H, O and small molecules on Ru, Rh and Ir, derived from measurements, the mean absolute error was 0.33 eV (29% of the mean size) in rev-vdW-DF2, 0.49 (43%) in r²SCAN+rVV10, 0.33 (29%) in optB88-vdW and 0.29 (25%) in RPBE. In rev-vdW-DF2, all of them were too strong. RPBE's error is mostly that of NH₃ and two alkanes, which it binds too weakly or not at all. In rev-vdW-DF2, 7 differences between them of over 0.2 eV (0.61 on average) were 25% off, and 100% had the right sign. So rev-vdW-DF2 missed our pass mark (0.2 eV and 25%, with differences under 50% off and 85% right in sign). Trends between faces are barely tested. No measured case had a halogen, a precursor or a large ligand, or was on Mo or a compound."], "this_network": {"fragments": 58, "steps": {"with a saddle": 82, "with no saddle on their lowest proposed path": 1}, "layers": 11}, "how_steps_are_given": "Each functional's list is the reaction energy and the barrier (electronic, in eV), and log10 of the rate constant per second at 200, 300 and 400 °C. All are for the bare face, and count from reactants that lie apart, so crowding changes them. A rate is the constant times each reactant's coverage, and a landing's is for one site at its dose's pressure. The bonds and the prefactor are rev-vdW-DF2's, and the prefactor goes with the electronic barrier at 300 °C. The lists of fastest steps rank only scissions, chosen transfers and desorption, and not additions or most other reverse steps, which may be faster.", "cycle": {"simulation": "rev-vdW-DF2's at 400 °C", "outcome": "no growth of Ru, with solid C favoured", "route": "A closed route for one unit of film, which doesn't run at any useful rate. It's pieced together from the commonest steps in any of that simulation's cycles, with a preference for taking up a co-reactant and for ordinary by-products.", "net": {"reaction": "Ru(EtCp)2(g) + CH3OH(g) → Ru(s) + 2 EtCpH(g) + HCHO(g)", "electronic energy, and free energy at 200, 300 and 400 °C with each gas at 1 bar, in eV": {"rev-vdW-DF2": [1.26, 0.17, -0.03, -0.22], "r²SCAN+rVV10": [1.53, 0.44, 0.25, 0.05], "optB88-vdW": [1.16, 0.08, -0.12, -0.31], "RPBE": [0.98, -0.11, -0.3, -0.49]}, "agreement": "The functionals disagree on the sign at 300 °C, where they differ by up to 0.55 eV, or 314% of its mean size.", "by_other_methods": {"about": "Enthalpy at 298 K, partly from measurement. The gases and the solid's free atoms are in each method, in Gaussians, with rev-vdW-DF2's vibrations. The atoms condense by their elements' measured enthalpies of sublimation (CRC Handbook, 2000), and a compound forms from its elements in rev-vdW-DF2. It has no spin–orbit coupling, whose lowering of a heavy atom would put deposition further downhill. No rate or simulation uses it. Against the tabulated enthalpies of 12 reductions of gaseous halides and oxides by H₂, the mean absolute error was 0.46 eV (20% of the mean size) in ωB97M-V, 0.55 (23%) in ωB97M(2) and 0.35 (15%) in CCSD(T). So ωB97M-V missed our pass mark (0.5 eV and 15%). On the 26 reactions by which the slabs' methods were checked, the mean absolute error was 0.72 eV (21% of the mean size) in ωB97M-V, 0.85 (25%) in ωB97M(2) and 0.32 (9.4%) in CCSD(T). On the 3 that burn ligands, the mean absolute error was 1.68 eV (2.7% of the mean size) in ωB97M-V, 1.68 (2.7%) in ωB97M(2) and 0.32 (2.1%) in CCSD(T) (on the 1 that gave a value). No scored case had Rh or Ir.", "enthalpy_at_25_°C_eV": {"CCSD(T)": 1.57, "ωB97M-V": 1.19, "ωB97M(2)": 1.95}}}, "doses": [{"dose": "Ru(EtCp)2", "sum": "Ru(EtCp)2(g) + 2 H* → Ru(s) + 2 EtCpH(g)", "steps": [{"step": "Ru(EtCp)2(g) → Ru(EtCp)2*", "rev-vdW-DF2": [-3.07, 0.0, 3.7, 3.6, 3.6], "r²SCAN+rVV10": [-3.64, 0.0, 3.7, 3.6, 3.6], "optB88-vdW": [-2.86, 0.0, 3.7, 3.6, 3.6], "RPBE": [0.29, 0.29, -2.3, -2.0, -1.7]}, {"step": "Ru(EtCp)2* → Ru(EtCp)* + (EtCp)*", "rev-vdW-DF2": [-2.4, 0.05, 11.9, 12.0, 12.1], "r²SCAN+rVV10": [-2.47, 0.08, 11.6, 11.8, 11.9], "optB88-vdW": [-2.44, 0.0, 12.5, 12.5, 12.5], "RPBE": [-2.67, 0.0, 12.5, 12.5, 12.5], "bonds_at_the_saddle": "Ru–C 2.56 Å", "log10_prefactor": 12.5}, {"step": "Ru(EtCp)* → Ru* + (EtCp)*", "rev-vdW-DF2": [0.4, 1.02, 2.5, 4.4, 5.7], "r²SCAN+rVV10": [0.49, 1.12, 1.5, 3.5, 4.9], "optB88-vdW": [0.4, 1.05, 2.2, 4.1, 5.5], "RPBE": [0.38, 1.28, -0.2, 2.1, 3.7], "bonds_at_the_saddle": "Ru–C 3.08 Å", "log10_prefactor": 13.3}, {"step": "(EtCp)* + H* → EtCpH*", "times": "2", "rev-vdW-DF2": [0.4, 0.93, 2.9, 4.6, 5.9], "r²SCAN+rVV10": [0.42, 0.99, 2.2, 4.1, 5.4], "optB88-vdW": [0.32, 0.92, 3.0, 4.7, 5.9], "RPBE": [0.3, 0.88, 3.4, 5.0, 6.2], "bonds_at_the_saddle": "C–H 1.47 Å", "log10_prefactor": 12.8}, {"step": "EtCpH* → EtCpH(g)", "times": "2", "rev-vdW-DF2": [3.04, 3.04, -13.5, -7.9, -4.0], "r²SCAN+rVV10": [3.46, 3.46, -18.0, -11.6, -7.1], "optB88-vdW": [2.96, 2.96, -12.7, -7.2, -3.4], "RPBE": [1.35, 1.35, 4.5, 6.9, 8.6], "log10_prefactor": 18.8}, {"step": "Ru* → Ru(s)", "reaction_energy_eV": {"rev-vdW-DF2": -0.42, "r²SCAN+rVV10": -0.42, "optB88-vdW": -0.39, "RPBE": -0.36}}]}, {"dose": "CH3OH", "sum": "CH3OH(g) → HCHO(g) + 2 H*", "steps": [{"step": "CH3OH(g) → CH3OH*", "rev-vdW-DF2": [-1.02, 0.0, 5.2, 5.1, 5.1], "r²SCAN+rVV10": [-1.19, 0.0, 5.2, 5.1, 5.1], "optB88-vdW": [-1.04, 0.0, 5.2, 5.1, 5.1], "RPBE": [-0.41, 0.0, 5.2, 5.1, 4.9]}, {"step": "CH3OH* → CH3O* + H*", "rev-vdW-DF2": [-0.82, 0.4, 10.6, 11.0, 11.3], "r²SCAN+rVV10": [-0.89, 0.45, 10.1, 10.6, 10.9], "optB88-vdW": [-0.83, 0.46, 10.0, 10.5, 10.9], "RPBE": [-0.75, 0.58, 8.8, 9.5, 10.0], "bonds_at_the_saddle": "O–H 1.34 Å", "log10_prefactor": 14.6}, {"step": "CH3O* → HCHO* + H*", "rev-vdW-DF2": [-0.09, 0.55, 8.2, 8.9, 9.4], "r²SCAN+rVV10": [-0.16, 0.52, 8.6, 9.2, 9.7], "optB88-vdW": [-0.02, 0.67, 6.9, 7.9, 8.5], "RPBE": [-0.01, 0.69, 6.8, 7.7, 8.4], "bonds_at_the_saddle": "C–H 1.50 Å", "log10_prefactor": 13.8}, {"step": "HCHO* → HCHO(g)", "rev-vdW-DF2": [1.82, 1.82, -2.0, 1.2, 3.4], "r²SCAN+rVV10": [2.06, 2.06, -4.6, -0.9, 1.6], "optB88-vdW": [1.79, 1.79, -1.7, 1.4, 3.6], "RPBE": [1.2, 1.2, 4.5, 6.6, 8.1], "log10_prefactor": 17.2}]}]}, "competing_reactions": {"fastest_steps_of_each_reactant_and_ligand": {"Ru(EtCp)2*": [{"step": "Ru(EtCp)2* → Ru(EtCp)* + (EtCp)*", "values": "as above"}, {"step": "Ru(EtCp)2* → Ru(cyclo[C(CH2CH3)CCHCHCH])(EtCp)* + H*", "rev-vdW-DF2": [-2.31, 0.56, 6.9, 7.9, 8.6], "r²SCAN+rVV10": [-2.35, 0.62, 6.3, 7.4, 8.2], "optB88-vdW": [-2.32, 0.45, 8.1, 8.9, 9.4], "RPBE": [-2.36, 0.01, 12.7, 12.7, 12.7], "bonds_at_the_saddle": "C–H 1.42 Å", "log10_prefactor": 12.8}, {"step": "Ru(EtCp)2* + H* → Ru(EtCp)* + EtCpH*", "note": "Its top is the highest of several saddles.", "rev-vdW-DF2": [-2.0, 1.12, -0.7, 1.5, 3.1], "r²SCAN+rVV10": [-2.05, 1.33, -3.0, -0.4, 1.5], "optB88-vdW": [-2.13, 1.05, 0.1, 2.1, 3.6], "RPBE": [-2.37, 0.99, 0.7, 2.7, 4.1], "bonds_at_the_saddle": "Ru–C 2.19 Å, C–H 1.40 Å", "log10_prefactor": 11.4}, {"step": "Ru(EtCp)2* → Ru(EtCp)2(g)", "rev-vdW-DF2": [3.07, 3.07, -16.8, -10.9, -6.7], "r²SCAN+rVV10": [3.64, 3.64, -22.9, -15.9, -11.0], "optB88-vdW": [2.86, 2.86, -14.6, -9.0, -5.1], "RPBE": [-0.29, 0.0, 13.0, 13.1, 13.1], "log10_prefactor": 16.1}], "CH3OH*": [{"step": "CH3OH* → CH3O* + H*", "values": "as above"}, {"step": "CH3OH* → CH2OH* + H*", "rev-vdW-DF2": [-0.44, 0.41, 9.1, 9.5, 9.9], "r²SCAN+rVV10": [-0.52, 0.39, 9.3, 9.7, 10.0], "optB88-vdW": [-0.37, 0.52, 7.8, 8.5, 9.0], "RPBE": [-0.26, 0.63, 6.7, 7.5, 8.2], "bonds_at_the_saddle": "C–H 1.45 Å", "log10_prefactor": 13.1}, {"step": "CH3OH* → CH3OH(g)", "rev-vdW-DF2": [1.02, 1.02, 5.9, 7.6, 8.8], "r²SCAN+rVV10": [1.19, 1.19, 4.0, 6.1, 7.5], "optB88-vdW": [1.04, 1.04, 5.7, 7.4, 8.6], "RPBE": [0.41, 0.41, 12.4, 13.0, 13.1], "log10_prefactor": 16.6}], "(EtCp)*": [{"step": "(EtCp)* → cyclo[C(CH2CH3)CCHCHCH]* + H*", "rev-vdW-DF2": [-0.24, 0.51, 9.3, 10.0, 10.4], "r²SCAN+rVV10": [-0.42, 0.42, 10.2, 10.7, 11.1], "optB88-vdW": [-0.11, 0.64, 7.9, 8.8, 9.5], "RPBE": [0.28, 0.92, 4.9, 6.3, 7.4], "bonds_at_the_saddle": "C–H 1.52 Å", "log10_prefactor": 14.4}]}, "the_precursor_alone": {"about": "One dose and purge of the precursor on the clean face at 400 °C, in rev-vdW-DF2's simulation.", "gases_given_off_less_taken_up_per_nm2": {"H2(g)": 9.8, "Ru(EtCp)2(g)": -1.4}, "left_on_each_nm2": {"C2*": 3.8, "CCHCHCC*": 2.2, "CHCHC*": 0.061}, "one_of_its_routes": "Ru(EtCp)2(g) → Ru(s) + 2 CCHCHCC* + 7 H2(g) + 2 C2*", "steps": [{"step": "Ru(EtCp)2(g) → Ru(EtCp)2*", "values": "as above"}, {"step": "Ru(EtCp)2* → Ru(EtCp)* + (EtCp)*", "values": "as above"}, {"step": "Ru(EtCp)* → Ru(cyclo[C(CH2CH3)CCHCHCH])* + H*", "rev-vdW-DF2": [0.14, 1.07, 3.3, 5.1, 6.4], "r²SCAN+rVV10": [0.1, 1.12, 2.7, 4.6, 6.0], "optB88-vdW": [0.19, 1.11, 2.8, 4.7, 6.0], "RPBE": [0.36, 0.91, 4.9, 6.5, 7.5], "bonds_at_the_saddle": "C–H 1.54 Å", "log10_prefactor": 14.5}, {"step": "Ru(cyclo[C(CH2CH3)CCHCHCH])* → Ru* + cyclo[C(CH2CH3)CCHCHCH]*", "note": "Its lowest proposed path only rose, with no saddle, so the barrier is a lower bound for that path.", "rev-vdW-DF2": [0.02, 0.75, 5.2, 6.6, 7.6], "r²SCAN+rVV10": [-0.03, 0.88, 3.9, 5.5, 6.6], "optB88-vdW": [0.11, 0.69, 5.8, 7.1, 8.0], "RPBE": [0.3, 0.53, 7.5, 8.5, 9.2], "log10_prefactor": 13.2}, {"step": "(EtCp)* → cyclo[C(CH2CH3)CCHCHCH]* + H*", "values": "as above"}, {"step": "cyclo[C(CH2CH3)CCHCHCH]* → cyclo[C(CHCH3)CCHCHCH]* + H*", "times": "2", "rev-vdW-DF2": [-0.33, 0.44, 9.3, 9.9, 10.4], "r²SCAN+rVV10": [-0.35, 0.49, 8.8, 9.5, 10.0], "optB88-vdW": [-0.29, 0.51, 8.5, 9.2, 9.8], "RPBE": [-0.22, 0.52, 8.4, 9.2, 9.8], "bonds_at_the_saddle": "C–H 1.55 Å", "log10_prefactor": 13.8}, {"step": "cyclo[C(CHCH3)CCHCHCH]* → cyclo[C(CHCH2)CCHCHCH]* + H*", "times": "2", "rev-vdW-DF2": [-0.62, 0.35, 9.3, 9.9, 10.3], "r²SCAN+rVV10": [-0.75, 0.33, 9.5, 10.1, 10.4], "optB88-vdW": [-0.54, 0.41, 8.7, 9.4, 9.9], "RPBE": [-0.53, 0.4, 8.8, 9.5, 9.9], "bonds_at_the_saddle": "C–H 1.18 Å", "log10_prefactor": 13.0}, {"step": "cyclo[C(CHCH2)CCHCHCH]* → cyclo[C(CHCH2)CCCHCH]* + H*", "times": "2", "rev-vdW-DF2": [0.04, 0.75, 6.5, 7.7, 8.6], "r²SCAN+rVV10": [0.08, 0.85, 5.5, 6.9, 7.8], "optB88-vdW": [-0.01, 0.73, 6.7, 7.9, 8.7], "RPBE": [-0.18, 0.58, 8.4, 9.2, 9.9], "bonds_at_the_saddle": "C–H 1.58 Å", "log10_prefactor": 14.3}, {"step": "cyclo[C(CHCH2)CCCHCH]* → cyclo[C(CHCH)CCCHCH]* + H*", "times": "2", "rev-vdW-DF2": [-0.21, 0.55, 8.3, 9.0, 9.6], "r²SCAN+rVV10": [-0.33, 0.56, 8.2, 9.0, 9.5], "optB88-vdW": [-0.04, 0.69, 6.8, 7.8, 8.5], "RPBE": [0.18, 1.0, 3.5, 5.1, 6.2], "bonds_at_the_saddle": "C–H 1.61 Å", "log10_prefactor": 13.9}, {"step": "cyclo[C(CHCH)CCCHCH]* → cyclo[C(CHC)CCCHCH]* + H*", "times": "2", "rev-vdW-DF2": [-0.24, 0.52, 8.7, 9.5, 10.1], "r²SCAN+rVV10": [-0.21, 0.54, 8.5, 9.4, 10.0], "optB88-vdW": [-0.22, 0.57, 8.2, 9.1, 9.7], "RPBE": [-0.32, 0.53, 8.6, 9.4, 10.0], "bonds_at_the_saddle": "C–H 1.69 Å", "log10_prefactor": 14.1}, {"step": "cyclo[C(CHC)CCCHCH]* → cyclo[CCCCHCH]* + CHC*", "times": "2", "rev-vdW-DF2": [0.1, 1.14, 1.8, 3.8, 5.2], "r²SCAN+rVV10": [0.02, 1.21, 1.1, 3.2, 4.7], "optB88-vdW": [0.14, 1.17, 1.5, 3.6, 5.0], "RPBE": [0.03, 1.13, 1.9, 3.9, 5.3], "bonds_at_the_saddle": "C–C 2.04 Å", "log10_prefactor": 13.8}, {"step": "cyclo[CCCCHCH]* → CCHCHCC*", "times": "2", "rev-vdW-DF2": [-1.17, 0.18, 11.5, 11.8, 12.0], "r²SCAN+rVV10": [-1.26, 0.2, 11.3, 11.7, 11.9], "optB88-vdW": [-1.15, 0.18, 11.6, 11.9, 12.1], "RPBE": [-1.08, 0.19, 11.5, 11.8, 12.0], "bonds_at_the_saddle": "C–C 1.91 Å", "log10_prefactor": 13.4}, {"step": "CHC* → C2* + H*", "times": "2", "rev-vdW-DF2": [-0.01, 0.74, 6.6, 7.8, 8.7], "r²SCAN+rVV10": [-0.11, 0.7, 7.0, 8.1, 8.9], "optB88-vdW": [0.04, 0.81, 5.8, 7.1, 8.1], "RPBE": [0.05, 0.81, 5.8, 7.1, 8.1], "bonds_at_the_saddle": "C–H 1.53 Å", "log10_prefactor": 14.3}, {"step": "2 H* → H2*, with no saddle by assumption", "times": "7", "note": "Many starts of H2* fell apart as they relaxed on the learned potential PET-MAD, so the simulation lets it split and rejoin with no saddle, beside any path that has one. DFT didn't test that.", "reaction_energy_eV": {"rev-vdW-DF2": 0.68, "r²SCAN+rVV10": 0.75, "optB88-vdW": 0.67, "RPBE": 0.64}}, {"step": "H2* → H2(g)", "times": "7", "rev-vdW-DF2": [0.61, 0.61, 7.9, 9.0, 9.7], "r²SCAN+rVV10": [0.76, 0.76, 6.3, 7.6, 8.5], "optB88-vdW": [0.55, 0.55, 8.5, 9.5, 10.1], "RPBE": [0.41, 0.41, 10.0, 10.7, 11.1], "log10_prefactor": 14.3}, {"step": "Ru* → Ru(s)", "values": "as above"}]}, "by_thermodynamics": {"about": "Each reactant's most favourable overall reaction by itself or with the film, whatever its rate, among the calculated solids and this network's gases, by rev-vdW-DF2's free energy at 300 °C.", "Ru(EtCp)2": {"reaction": "Ru(EtCp)2(g) → Ru(s) + 19/2 C(s) + 9/2 CH4(g)", "electronic energy, and free energy at 200, 300 and 400 °C with each gas at 1 bar, in eV": {"rev-vdW-DF2": [-4.77, -7.06, -7.48, -7.89], "r²SCAN+rVV10": [-4.83, -7.13, -7.55, -7.95], "optB88-vdW": [-4.96, -7.26, -7.68, -8.08], "RPBE": [-3.83, -6.12, -6.54, -6.95]}, "agreement": "The functionals agree on the sign at 300 °C, where they differ by up to 1.14 eV, or 16% of its mean size."}, "CH3OH": {"reaction": "CH3OH(g) → 1/4 CO2(g) + 3/4 CH4(g) + 1/2 H2O(g)", "electronic energy, and free energy at 200, 300 and 400 °C with each gas at 1 bar, in eV": {"rev-vdW-DF2": [-0.68, -0.99, -1.04, -1.09], "r²SCAN+rVV10": [-0.7, -1.01, -1.06, -1.11], "optB88-vdW": [-0.68, -0.99, -1.04, -1.1], "RPBE": [-0.78, -1.09, -1.15, -1.2]}, "agreement": "The functionals agree on the sign at 300 °C, where they differ by up to 0.11 eV, or 10% of its mean size."}}, "decomposition_in_the_gas": {"method": "Single points in Gaussian bases in our DFT code, on PBE0-D3(BJ) structures, for the single steps that a search with the learned potential OrbMol-v2 found likeliest. Saddles have transition-state theory's rates, and bonds that break without one a ceiling, from rejoining at every collision. The rates are for 10 Pa of the vapour in 100 Pa of N2, and are forward ones alone, so less is lost where the products rejoin. Surfaces, chains and routes of several steps aren't counted, and can be far faster. Against 5 measured rates of silanes' and aluminium alkyls' eliminations at high pressure, the rates were off by a mean factor of 18.1 in ωB97M-V, 19.8 in PBE0-D3(BJ) and 86.0 in r²SCAN-D4. As free-energy barriers, in ωB97M-V, 8 differences between them of over 0.2 eV (0.68 on average) were 29% off, and 100% had the right sign. So ωB97M-V missed our pass mark (tenfold, with differences under 50% off and 85% right in sign). No transition metal's rate was checked, nor the slowing at low pressure. These rates aren't in the simulation.", "Ru(EtCp)2": {"fastest_at_400_°C": "Ru(EtCp)2 → Ru(cyclo[C(CH2)CHCHCHCH])(EtCp) + CH3", "log10 of a ceiling on the calculated channels' forward rate per second at 200, 300 and 400 °C": {"ωB97M-V": [-18.3, -11.7, -7.0], "PBE0-D3(BJ)": [-16.8, -10.4, -5.9], "r²SCAN-D4": [-13.3, -7.5, -3.5], "ωB97M(2)": [-18.6, -11.9, -7.2], "CCSD(T)": [-17.8, -11.2, -6.6]}}, "CH3OH": {"fastest_at_400_°C": "CH3OH → CH3 + OH", "log10 of a ceiling on the calculated channels' forward rate per second at 200, 300 and 400 °C": {"ωB97M-V": [-27.2, -20.1, -15.0], "PBE0-D3(BJ)": [-26.3, -19.3, -14.4], "r²SCAN-D4": [-24.5, -17.9, -13.2], "ωB97M(2)": [-27.5, -20.3, -15.2], "CCSD(T)": [-26.8, -19.7, -14.8]}}}}, "simulated_growth": {"about": "Simulated every 25 °C. Growth is the metal's atoms a nm² in the last cycle, and counts from 0.15. It's unlimited, as in chemical vapour deposition, if it's over 30 or if a dose of the precursor by itself still deposits over a quarter as much after 200 to 1,900 s of it, on the shared steps, which lack any traps or routes that this cycle's add. That deposit may then still be changing, by tenfold or more. What one reactant deposits otherwise is named at about that share, and etching is a net loss of the metal. Such rates assume an endless supply of gas. Self-limited growth needn't be saturated, since the cycle may clear the residues that stop a reactant by itself. A window is where growth is self-limited, the metal's share of the deposit is within 9 at.% of the film's, the precursor doesn't go on depositing with its residues, and no foreign solid is named. One is named only if it's favoured at the end of every dose (in unlimited growth, of the precursor's), among the elements and the incomplete set of compounds, nearly all binary, that were calculated. The face also has to hold over one atom a nm² of each of its foreign elements, even if only in whole ligands, so a solid may be favoured within a window too. Of several, the one that gains most for each of its atoms is named, though another may be more stable. All four functionals put every checked deposition from a halide, a carbonyl or RuO4 too far uphill, by about half of its enthalpy's mean size, so a lack of growth, or etching, may be false even where they agree.", "doubt": "In the model all sites are alike, and each fragment and top has the best place that was found, so on this face every site can act as the step's edge, and the terraces have no paths of their own. As the precursor lands, a ligand already lets go of much of its hold on the metal, so its binding includes that, and its first barriers aren't those of the whole molecule. Whether a search finds such a form is partly chance, and can make similar precursors' binding differ by over 2 eV. The precursor's carbon has no sink in the model's main runs, so any that stays shuts the face, and limits the growth by assumption. A lack of deposition by the precursor alone, or a window's upper end, is therefore no sign that it's stable. In the other limit, if its carbon can also become graphite with no barrier, which may be too easy, the precursor alone first goes on depositing at 300 °C in rev-vdW-DF2. Only bare C atoms and chains become graphite, so any other fragments can jam the face, and delay that by over 100 K.", "rev-vdW-DF2": {"outcomes": {"50 to 650 °C": "no growth of Ru, with solid C favoured"}, "°C": [100, 150, 200, 250, 300, 350, 400], "Ru in a cycle": [0, 0, 0, 0, 0, 0, 0], "Ru from the precursor alone, with no sink for its carbon": [0, 0, 0, 0, 0, 0, 0], "Ru from the precursor alone, if its residues can form solids, and its carbon graphite, with no barrier": [0, 0.015, 0, 0, 0.65, 3.2, 7.6], "C left in broken ligands by its first dose": [20, 21, 21, 21, 20, 20, 19], "at_400_°C_where_the_cycles_give_no_growth": {"left_on_each_nm2": {"C2*": 7.8, "CCHCHCC*": 0.64}}}, "r²SCAN+rVV10": {"outcomes": {"50 to 650 °C": "no growth of Ru, with solid C favoured"}, "°C": [100, 150, 200, 250, 300, 350, 400], "Ru in a cycle": [0, 0, 0, 0, 0, 0, 0], "Ru from the precursor alone, with no sink for its carbon": [0, 0, 0, 0, 0, 0, 0], "Ru from the precursor alone, if its residues can form solids, and its carbon graphite, with no barrier": [0, 0, 0.021, 0, 0, 0.41, 3.1], "C left in broken ligands by its first dose": [10, 20, 21, 21, 21, 20, 20], "at_400_°C_where_the_cycles_give_no_growth": {"left_on_each_nm2": {"C2*": 3.3, "CCHCHCC*": 2.7}}}, "optB88-vdW": {"outcomes": {"50 to 650 °C": "no growth of Ru, with solid C favoured"}, "°C": [100, 150, 200, 250, 300, 350, 400], "Ru in a cycle": [0, 0, 0, 0, 0, 0, 0], "Ru from the precursor alone, with no sink for its carbon": [0, 0, 0, 0, 0, 0, 0], "Ru from the precursor alone, if its residues can form solids, and its carbon graphite, with no barrier": [0, 0, 0, 0, 1.7, 3.0, 5.0], "C left in broken ligands by its first dose": [19, 21, 21, 21, 21, 20, 19], "at_400_°C_where_the_cycles_give_no_growth": {"left_on_each_nm2": {"C2*": 5.0, "CCHCHCC*": 1.9}}}, "RPBE": {"outcomes": {"50 to 150 °C": "no growth of Ru, with solid C favoured", "175 to 275 °C": "no growth of Ru", "300 to 650 °C": "no growth of Ru, with solid C favoured"}, "°C": [100, 150, 200, 250, 300, 350, 400], "Ru in a cycle": [0.0063, 0, 0, 0, 0, 0, 0], "Ru from the precursor alone, with no sink for its carbon": [0.013, 0, 0, 0, 0, 0, 0], "Ru from the precursor alone, if its residues can form solids, and its carbon graphite, with no barrier": [0.013, 0.011, 0.019, 0.03, 0.045, 0.064, 0.088], "still_changing_in_the_last_cycle": "150 °C", "C left in broken ligands by its first dose": [0.27, 0.55, 0.74, 0.99, 1.3, 1.5, 1.7], "at_400_°C_where_the_cycles_give_no_growth": {"left_on_each_nm2": {"C2*": 5.9, "Ru*": 0.073}, "most_limiting_step": "The face is still slowly filling with C, of which the doses remove less than they bring."}}, "rev-vdW-DF2, if every adsorbate crowds every other": {"50 to 650 °C": "no growth of Ru, with solid C favoured"}}, "one_simulated_cycle": {"about": "Cycle 100 of rev-vdW-DF2's simulation at 400 °C, on each nm². Only the largest amounts are given.", "doses": [{"dose": "Ru(EtCp)2", "gases_given_off_less_taken_up": {}, "left_after_its_purge": {"C2*": 7.8, "CCHCHCC*": 0.64}}, {"dose": "CH3OH", "gases_given_off_less_taken_up": {"H2(g)": 0.23, "CH3OH(g)": -0.22, "HCHO(g)": 0.21, "CO(g)": 0.0071}, "left_after_its_purge": {"C2*": 7.8, "CCHCHCC*": 0.64}}]}, "simulated_window_up_to_400_°C": {"rev-vdW-DF2": "none", "r²SCAN+rVV10": "none", "optB88-vdW": "none", "RPBE": "none", "agreement": "No functional has one.", "rev-vdW-DF2, if every adsorbate crowds every other": "none"}}